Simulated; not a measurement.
{"fragment": "Ti(C6H6)2", "formula": "TiC12H12", "covered_by": "I*, 10 in the cell, or 5.5 a nm²", "abbreviations": {"C6H6": "benzene, C6H6"}, "face": "C54-TiSi₂(111)", "about": "Part of a network of reactions for the thermal atomic layer deposition of TiSi2 on itself. The slab was cut from the crystal at rev-vdW-DF2's lattice (a = 4.805, b = 8.267, c = 8.541 Å), and is 6.9 Å thick, with its lowest 42% of atoms held and Si outermost. In rev-vdW-DF2 it had the lowest surface energy of 26 endings of 9 low-index faces that aren't polar, each in its smallest cell, at chemical potentials midway between those of the film's equilibria with its two neighbouring solids. In rev-vdW-DF2's tests of this slab with Cl, CO and an adatom, a finer k-mesh than the energies' moved an energy of adsorption by up to 0.01 eV (1.1%), a wider cell (where the site was the same) by 0.006 eV (0.5%), and more held layers by 0.04 eV (3.5%), where the percentages are of those energies' mean size. The film is taken to be this form of the crystal, though it may grow in another, or be amorphous.", "method": "Plane-wave PAW DFT in our DFT code. rev-vdW-DF2 made the structures and vibrations, from starts that learned potentials proposed, and r²SCAN+rVV10, optB88-vdW and RPBE are single points on those structures. optB88-vdW is close kin to rev-vdW-DF2, so their agreement shows little. RPBE has no dispersion, so it binds large fragments too weakly, to the slab and to each other. A star marks what is adsorbed. Energies are electronic, with no zero-point energy unless they say so. PET-MAD ran with D3 dispersion. The slab is Ti32Si64, with its lowest 40 atoms held, in a cell of 1.82 nm² by 27.5 Å, with a dipole correction. Its k-mesh is 2×2 shifted for structures and 2×2 shifted for energies, which are extrapolated from a Gaussian smearing of 0.2 eV. Each energy had a search for lower electronic states. rev-vdW-DF2's also tested for a magnet, and the other methods have spin only where it found one. In a bond or a structure the slab's atoms are marked (s) and the layer's (l), and z is from the slab's highest atom under the layer alone. Atoms count as bonded within 1.22 times the sum of their covalent radii plus 0.1 Å, and hollows of different stacking aren't told apart. Wavenumbers are with the slab held still, so by the reduced mass the stretch of a bond to one of its atoms is too low, by up to about half where that atom is much the lighter. The layer is held still too, so the stretch of a heavy atom's bond to one of its light atoms can be several times too low. The layer's copies are spectators, and whatever the equation names is added to them. Every structure has that same count, which stay whole on the slab but are arranged anew, and its energy is taken against the layer alone, as its own search arranged it, which needn't be the lowest way. What is added can squeeze the spectators into the rest of a small cell, which can cost more than on a wide face at this coverage. Only a metal atom that is added, bare or in a complex, may bond to spectators, and not if one of its ligands is their like. Any other bond to one counts as another species, and so as another step. Whether such a layer would form, or last at a process's temperature, isn't tested here.", "the_layer_alone_in_rev-vdW-DF2": {"copies_by_their_bonds": {"I to 1 Si and 1 Ti": 8, "I to 1 Si": 2}, "it_rebuilds_the_face": "It moves atoms of the slab by up to about 0.8 Å."}, "known_errors": ["Against 9 binding energies of H, O and small molecules on Ru, Rh and Ir, derived from measurements, the mean absolute error was 0.33 eV (29% of the mean size) in rev-vdW-DF2, 0.49 (43%) in r²SCAN+rVV10, 0.33 (29%) in optB88-vdW and 0.29 (25%) in RPBE. In rev-vdW-DF2, all of them were too strong. RPBE's error is mostly that of NH₃ and two alkanes, which it binds too weakly or not at all. In rev-vdW-DF2, 7 differences between them of over 0.2 eV (0.61 on average) were 25% off, and 100% had the right sign. So rev-vdW-DF2 missed our pass mark (0.2 eV and 25%, with differences under 50% off and 85% right in sign). Trends between faces are barely tested. No measured case had a halogen, a precursor or a large ligand, or was on Mo or a compound.", "In all 26 whole reactions that were checked against tabulated enthalpies (of metal halides, carbonyls and RuO₄), all four methods put the way from the gaseous precursor to the film too far uphill, by a mean 1.6 to 1.9 eV a molecule (47% to 57% of the mean size). Their spread doesn't show this error, and how it's shared among the steps is unknown.", "That check is of clean faces. Among spectators only two values were checked, water's binding among O on Ru and CO's barrier to burning among O on Rh (with 0.44 of a layer, against the measured 0.5), and the mean absolute error was 0.18 eV (20% of the mean size) in rev-vdW-DF2, 0.33 (37%) in r²SCAN+rVV10, 0.18 (21%) in optB88-vdW and 0.27 (30%) in RPBE. These are too few for a pass.", "A lower arrangement may exist. A fragment that is no step's reactant has seldom had such a start.", "Of 161 random states and tops on covered faces, a search twice as long from another seed found one lower by over 0.1 eV for 29 (18%), by 1.12 eV at most, and only a higher one for 25. It found one for 1 of the 2 that had none.", "In 14 random cases with no spin in the narrower cells, VASP's r²SCAN+rVV10 gave the saddles' heights over their two ends within 0.008 eV of this program's on average (1.0% of their mean size), and 0.04 eV at worst."], "search": "The learned potential PET-MAD relaxed 112 starts, and then 64 changes to the lowest. The starts brought the free molecule down onto the layer or into a hole in it, or took its poses from the clean face, so a lower form may lie behind a barrier. Some were set aside, as a spectator rose out of contact with the slab (2 starts); one of the slab's atoms left its site (1 start). Another learned potential relaxed the lowest again. DFT relaxed 4 of the proposed structures.", "reaction": "Ti(C6H6)2(g) → Ti(C6H6)2*", "its_energy_eV": {"covered": {"rev-vdW-DF2": -1.18, "r²SCAN+rVV10": -1.5, "optB88-vdW": -1.42, "RPBE": 0.21, "range": "1.71 eV, 159% of their mean size (0.32 eV without RPBE)", "signs": "differ, but only by RPBE's"}, "clean": {"rev-vdW-DF2": -1.06, "r²SCAN+rVV10": -1.16, "optB88-vdW": -1.16, "RPBE": 0.24}}, "rise_from_the_clean_face_eV": {"rev-vdW-DF2": -0.12, "r²SCAN+rVV10": -0.34, "optB88-vdW": -0.26, "RPBE": -0.03, "range": "0.31 eV, 165% of their mean size (0.22 eV without RPBE)", "signs": "too near zero to tell"}, "in_rev-vdW-DF2": {"bonded": "it lies clear of the slab; Ti to a spectator's I (×2)", "bonded_on_the_clean_face": "Ti to 1 Si", "bonds_to_the_slab_Å": "none, and the nearest contact is 2.87 Å", "own_bonds_Å": {"Ti1–C2": 2.37, "Ti1–C4": 2.32, "C2–C4": 1.42, "Ti1–C6": 2.44, "C4–C6": 1.42, "Ti1–C8": 2.42, "C6–C8": 1.39, "Ti1–C10": 2.35, "C8–C10": 1.43, "Ti1–C12": 2.4, "C2–C12": 1.41, "C10–C12": 1.41, "Ti1–C14": 2.44, "Ti1–C16": 2.43, "C14–C16": 1.42, "Ti1–C18": 2.41, "C16–C18": 1.4, "Ti1–C20": 2.35, "C18–C20": 1.42, "Ti1–C22": 2.39, "C20–C22": 1.42, "Ti1–C24": 2.48, "C14–C24": 1.4, "C22–C24": 1.4}, "bader_charge_e": 0.91, "bader_charges_e": {"Ti1": 1.44, "C2": -0.1, "C4": -0.15, "C6": -0.08, "C8": -0.11, "C10": -0.14, "C12": -0.08, "C14": -0.12, "C16": -0.09, "C18": -0.09, "C20": -0.12, "C22": -0.12, "C24": -0.07}, "work_function_eV": {"the_layer_alone": 5.04, "with_it": 3.51}, "wavenumbers_cm-1": "44 51 65 69 78 79 130 154 204 224 243 246 290 319 349 385 395 415 434 581 587 591 598 622 628 741 751 799 831 851 861 880 908 924 947 948 955 963 971 989 991 1001 1005 1013 1028 1116 1133 1138 1139 1141 1153 1318 1320 1364 1372 1427 1428 1439 1447 1465 1480 1510 1527 3089 3090 3093 3094 3099 3104 3109 3111 3117 3118 3124 3128", "to_the_nearest_spectators_Å": ["Ti1–I(l) 2.98", "Ti1–I(l) 3.14", "H17–I(l) 3.00"], "structure_Å": "Ti1 0.00 0.00 4.24; C2 0.80 -0.36 6.43; H3 0.30 -0.05 7.35; C4 1.66 0.56 5.76; H5 1.86 1.54 6.18; C6 2.40 0.06 4.66; H7 3.16 0.69 4.19; C8 2.11 -1.18 4.10; H9 2.64 -1.50 3.20; C10 1.10 -2.02 4.67; H11 0.89 -3.00 4.23; C12 0.55 -1.64 5.91; H13 -0.15 -2.30 6.41; C14 -1.90 0.98 3.06; H15 -1.86 1.40 2.05; C16 -1.62 1.81 4.18; H17 -1.39 2.86 4.01; C18 -1.63 1.27 5.46; H19 -1.43 1.91 6.33; C20 -1.88 -0.11 5.64; H21 -1.90 -0.53 6.64; C22 -2.17 -0.95 4.52; H23 -2.41 -2.00 4.66; C24 -2.24 -0.37 3.24; H25 -2.52 -0.99 2.39; I(l) 1.22 2.10 2.51; I(l) 0.26 -1.40 1.44; I(l) -1.96 4.62 1.64"}, "notes": ["Ti(C6H6)2* is bound differently on the clean face (Ti to 1 Si), so the two faces' values are of unlike states."], "run_times": ["a search for a fragment's layers with the learned potential PET-MAD (116 atoms): 2,469 s on 16 vCPUs (AMD EPYC).", "anneals by molecular dynamics, and relaxations with a learned potential, and not DFT (106 atoms): 65 s on one shared H100.", "relaxations with a learned potential, and not DFT, 2 runs (106 to 131 atoms): 1 to 3 s each on one shared H100.", "rev-vdW-DF2 relaxation of a slab in our DFT code, 9 runs (106 to 131 atoms): 124 to 1,325 s each on 16 vCPUs (AMD EPYC, Intel Xeon).", "rev-vdW-DF2 single point on a slab in our DFT code, with a search for lower electronic states, 4 runs (106 to 131 atoms): 34 to 493 s each on 16 vCPUs (AMD EPYC, Intel Xeon).", "a search for a fragment's poses with the learned potential PET-MAD (121 atoms): 1,454 s on 16 vCPUs (AMD EPYC).", "a search for a fragment's poses among spectators with the learned potential PET-MAD (131 atoms): 825 s on 16 vCPUs (AMD EPYC).", "r²SCAN+rVV10 single point on a slab in our DFT code, with a search for lower electronic states, 2 runs (106 to 131 atoms): 117 to 338 s each on 16 vCPUs (AMD EPYC, Intel Xeon).", "optB88-vdW single point on a slab in our DFT code, with a search for lower electronic states, 2 runs (106 to 131 atoms): 46 to 121 s each on 16 vCPUs (AMD EPYC, Intel Xeon).", "RPBE single point on a slab in our DFT code, with a search for lower electronic states, 2 runs (106 to 131 atoms): 28 to 69 s each on 16 vCPUs (AMD EPYC, Intel Xeon).", "rev-vdW-DF2 force constants of an adsorbate by finite differences in our DFT code, 5 runs (131 atoms): 812 to 1,941 s each on 16 vCPUs (AMD EPYC, Intel Xeon)."]}